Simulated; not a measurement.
{"formula": "Pb3In2Br8", "space_group": "C2/m", "property": "refractive index and optical absorption", "method": {"name": "r²SCAN with spin–orbit coupling, by independent particles, with the shift that would give HSE06's gap without the coupling, and without excitons, local fields or phonons", "program": "dft", "known_error": "In our tests it missed 15 measured gaps of compounds of Tl, Pb or Bi by 0.4 eV on average, mostly too low, and eight refractive indices were 4% too high."}, "notes": ["Each transition is smeared by 0.1 eV, which limits how well an onset is placed.", "In our tests on five halides of Tl or Pb, HSE06's gap with the coupling was 0.4 to 1.0 eV narrower than the measured one.", "The remaining notes are on the crystal's structure and ground state.", "Without spin–orbit coupling, the gap in r²SCAN+rVV10 of a halide of Tl or Pb is typically about 10% too narrow.", "With spin–orbit coupling a gap in r²SCAN+rVV10 is usually too narrow, so it needn't be nearer the real one than the gap without."], "structure": {"cell": {"a": 16.006, "b": 8.644, "c": 7.567, "beta": 108.3}, "sites": [["Pb", "2a", 0, 0, 0], ["Pb", "4h", 0, 0.2593, 0.5], ["In", "4i", 0.2647, 0, 0.8365], ["Br", "4i", 0.1152, 0, 0.4039], ["Br", "4i", 0.3812, 0, 0.5615], ["Br", "8j", 0.1126, 0.2462, 0.9048]], "relaxed_in": "r²SCAN+rVV10", "starting_structure": "a calculated one from the Open Quantum Materials Database"}, "values": {"refractive_index_at_long_wavelengths": 2.22, "electronic_permittivity": 4.94, "refractive_index_at_589_nm": 2.43, "refractive_index_at_589_nm_by_polarisation": {"along b": 2.36, "at 33° from a": 2.39, "at 51° from c": 2.53}, "birefringence_at_long_wavelengths": 0.086, "birefringence_at_589_nm": 0.169, "abbe_number": null, "onset_of_direct_absorption_at_1_per_μm_eV": 2.47, "onset_above_band_gap_eV": 0.02, "onset_of_direct_absorption_at_10_per_μm_eV": 2.98, "direct_absorption_at_589_nm_per_μm": 0, "efficiency_of_an_ideal_solar_cell_0.5_μm_thick_by_direct_absorption_percent": 12.6}, "ground_state": {"method": "r²SCAN+rVV10", "program": "dft", "energy_above_hull_meV_per_atom": 71, "magnetic_order": "none"}, "notes_on_the_results": {"notes": ["Every transition is moved up by 0.33 eV, which without the coupling would make the least direct gap 2.92 eV, as in HSE06. The coupling narrows r²SCAN's least direct gap by 0.47 eV, to 2.12 eV, which the shift makes 2.45 eV. The band gap is taken as 2.45 eV too, since the change in r²SCAN's would leave the one in HSE06 at 2.46 eV, above that direct gap.", "Some polarisation reaches 1 per μm at 2.45 eV, and at 2.57 eV all of them do, a spread of 0.12 eV. The first polarisation lies at 50° from a and the last along b, 90° apart.", "Up to 9 eV, the mean ε₂, smoothed by 0.1 eV, has peaks of 3.5 at 3.3 eV, 7.8 at 5.0 eV and 6.3 at 5.9 eV.", "The mean index rises by 0.2658 from 656 to 486 nm, for an Abbe number of 5.4, which doesn't count, since the crystal absorbs at or near those wavelengths.", "Sunlight (AM1.5G) offers 6.8 mA/cm² above the band gap of 2.45 eV, of which a film 500 nm thick on a mirror, with no reflection at its front, absorbs 6.4. With only the radiative loss of a perfect absorber with that gap, a film's efficiency would be 12.6%.", "Without the coupling, by the same functional and shift, absorption would reach 1 per μm at 2.97 eV, which is 0.13 eV above its band gap of 2.84 eV; the spread between polarisations would be 0.23 eV; the index at 589 nm would be 2.31; the Abbe number would be 10.1; a film's efficiency would be 4.8%."]}, "run_times": {"this_property": ["r²SCAN single point, 2 runs (13 atoms): 15 s (24 k-points) and 23 s (84 k-points) on 4 vCPUs (Intel Xeon).", "r²SCAN single point with band energies (13 atoms, 24 k-points, bands at 64 k-points): 12 s on 16 vCPUs (Intel Xeon).", "r²SCAN single point with band energies (13 atoms, 24 k-points, bands at 10 k-points): 9 s on 4 vCPUs (Intel Xeon).", "HSE06 single point with band energies (13 atoms, 24 k-points, bands at 4 k-points): 38 s on 16 vCPUs (Intel Xeon).", "r²SCAN+SOC single point with band energies (13 atoms, 24 k-points, with a search for the band edges over many further k-points): 37 s on 16 vCPUs (Intel Xeon).", "r²SCAN+SOC single point with independent-particle optics (13 atoms, 60 k-points, 480-point k-mesh for the optics, 292 bands): 10 min on 16 vCPUs (Intel Xeon).", "r²SCAN single point with independent-particle optics (13 atoms, 60 k-points, 480-point k-mesh for the optics, 146 bands): 46 s on 16 vCPUs (Intel Xeon).", "r²SCAN single point with independent-particle optics (13 atoms, 48 k-points, 24-point k-mesh for the optics, 146 bands, k·p interpolation between the k-points): 2.6 min on 4 vCPUs (Intel Xeon).", "Together these used 3.5 vCPU-hours."]}}